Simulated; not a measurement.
{"formula": "BaMo2TeO9", "space_group": "P2_1", "property": "Seebeck coefficient against doping and temperature", "of": {"carriers": "holes"}, "method": {"name": "Boltzmann equation at a constant relaxation time, on r²SCAN's bands with spin–orbit coupling", "program": "The DFT code and BoltzTraP2 26.3.1", "known_error": "In our only tests with gaps over 1 eV in r²SCAN, on three oxides and TiCoSb, whose gaps reach 2.2 eV, it fell short of all 14 measured coefficients, typically by a third. Our checks add no k-points between the lines that a note describes, so a value can occasionally be off by several times what they show, above all where many bands cross near an edge, as in a supercell."}, "notes": ["Each mass is that of one parabolic band with as many holes and the same conductivity or Seebeck coefficient.", "While one sign of carrier conducts, the coefficient depends on how the relaxation time changes with energy, and not on its length. The second set of values has scattering in proportion to the density of states, which in doped crystals missed measurements by more, nearly always falling short, and sometimes had the wrong sign.", "Doping only moves the Fermi level in the static crystal's bands, which is crude at 10²¹ per cm³. Phonon drag and polarons are left out, and whether the crystal can be so doped or so heated isn't calculated.", "The remaining notes are on the crystal's structure and ground state.", "In a wide-gap oxide of Ti, V, Nb, Ta, Mo or W, the gap in r²SCAN is typically 0 to 15% below the measured edge of absorption, by our tests."], "caution": "Some of these results are doubtful; see the notes after them.", "structure": {"cell": {"a": 5.566, "b": 7.488, "c": 8.852, "beta": 90.74}, "sites": [["Ba", "2a", 0.2221, 0, 0.4333], ["Mo", "2a", 0.2759, 0.5273, 0.2719], ["Mo", "2a", 0.2893, 0.7065, 0.8254], ["Te", "2a", 0.1168, 0.2682, 0.9227], ["O", "2a", 0.0029, 0.1492, 0.6947], ["O", "2a", 0.0393, 0.4864, 0.8312], ["O", "2a", 0.0484, 0.3492, 0.1289], ["O", "2a", 0.2103, 0.6868, 0.0578], ["O", "2a", 0.211, 0.7237, 0.6343], ["O", "2a", 0.2737, 0.3727, 0.4183], ["O", "2a", 0.4716, 0.9081, 0.8566], ["O", "2a", 0.4844, 0.0495, 0.171], ["O", "2a", 0.4823, 0.6845, 0.3363]], "relaxed_in": "r²SCAN", "starting_structure": "a measured one from the Crystallography Open Database"}, "values": {"net_doping_per_cm3": [1e+18, 1e+19, 1e+20, 1e+21], "seebeck_coefficient_microvolt_per_K": {"300 K": [727, 529, 331, 136], "600 K": [782, 583, 385, 186], "900 K": [812, 613, 415, 216]}, "seebeck_coefficient_with_scattering_by_density_of_states_microvolt_per_K": {"300 K": [699, 501, 306, 130], "600 K": [772, 574, 375, 180], "900 K": [805, 607, 408, 210]}, "seebeck_coefficient_by_axis_microvolt_per_K": {"best conducting": {"300 K": [753, 555, 357, 160], "600 K": [794, 596, 397, 195], "900 K": [816, 617, 418, 217]}, "second": {"300 K": [694, 495, 296, 89], "600 K": [753, 554, 356, 160], "900 K": [801, 603, 404, 211]}, "third": {"300 K": [670, 472, 274, 82], "600 K": [759, 561, 364, 177], "900 K": [816, 617, 419, 228]}}, "conductivity_over_relaxation_time_1e18_per_ohm_m_s": {"300 K": [0.0041, 0.041, 0.4, 3.5], "600 K": [0.0029, 0.029, 0.28, 2.6], "900 K": [0.0022, 0.022, 0.22, 2.0]}, "conductivity_over_relaxation_time_by_axis_1e18_per_ohm_m_s": {"best conducting": {"300 K": [0.0072, 0.072, 0.71, 6.9], "600 K": [0.0059, 0.059, 0.59, 5.6], "900 K": [0.0047, 0.047, 0.47, 4.4]}, "second": {"300 K": [0.0046, 0.045, 0.44, 3.2], "600 K": [0.0024, 0.024, 0.24, 1.9], "900 K": [0.0017, 0.017, 0.17, 1.5]}, "third": {"300 K": [0.00062, 0.0062, 0.058, 0.36], "600 K": [0.00031, 0.0031, 0.03, 0.25], "900 K": [0.00023, 0.0023, 0.022, 0.2]}}, "fermi_level_below_the_valence_band_top_eV": {"300 K": [-0.16, -0.1, -0.04, 0.03], "600 K": [-0.38, -0.26, -0.14, -0.01], "900 K": [-0.61, -0.43, -0.25, -0.06]}, "conductivity_mass_in_electron_masses": {"300 K": [6.9, 6.9, 7.0, 8.1], "600 K": [9.8, 9.8, 9.9, 11], "900 K": [13, 13, 13, 14]}, "seebeck_mass_in_electron_masses": {"300 K": [6.1, 6.1, 6.0, 5.3], "600 K": [4.7, 4.6, 4.6, 4.3], "900 K": [3.9, 3.9, 3.9, 3.7]}, "highest_power_factor_over_relaxation_time_1e10_W_per_m_K2_s": {"300 K": 7.1, "600 K": 9.0, "900 K": 9.5}, "doping_at_that_power_factor_per_cm3": {"300 K": 6e+20, "600 K": 1e+21, "900 K": 1e+21}, "seebeck_coefficient_at_that_power_factor_microvolt_per_K": {"300 K": 184, "600 K": 189, "900 K": 216}, "gap_of_these_bands_eV": 3.12}, "ground_state": {"method": "r²SCAN", "program": "dft", "energy_above_hull_meV_per_atom": 4, "magnetic_order": "none"}, "notes_on_the_results": {"notes": ["The holes are so heavy that they may hop rather than move in bands, which the calculation assumes.", "The bands have a gap of 3.12 eV, against a gap of 3.14 eV without spin–orbit coupling.", "Within 0.3 eV of their top, the valence bands have maxima at a point near k = (0.26, 0, −0.06) (2 valleys), at Γ (one valley, 0.13 eV lower), at the zone-boundary point k = (0.5, 0.5, −0.5) (one valley, in one spin–orbit branch, 0.16 eV lower), at the zone-boundary point k = (0, 0.5, 0.5) (one valley, in one spin–orbit branch, 0.18 eV lower) and further off at other points. Here k is in the reciprocal axes of the conventional cell. Valleys with a barrier of under 15 meV between them count as one. Where the coupling parts the spins, a valley that is named for a point may lie beside it. Where two bands cross, the interpolation can make the crossing look like a valley.", "The sums count the calculated bands' states within 1.2 eV of the band edges, with BoltzTraP2's limit on the Fermi function's argument (fd._FD_XMAX) set to 60. For the second set, our script finds the mean squared velocity at each energy in bins of 0.005 meV, on up to eight randomly shifted k-meshes.", "BoltzTraP2 interpolated the bands from 627 k-points that symmetry leaves distinct, and misses further points near the edges by about 1 meV. The crystal's lattice planes lie up to 8.9 Å apart, so each k-point near a band edge was put on a line of 16 across the zone, at right angles to those planes. As a check, the sums were repeated with lines of half as many, and with a Fourier series that is smoother from one line to the next, each time with other random shifts. That changes the given tables of Seebeck coefficients and conductivities by 1% or less, with a coefficient's size taken as at least 86 μV/K and at most 500.", "The values without an axis are for grains of all orientations side by side. In so low a symmetry the axes are the conductivity's principal ones, which are found anew at each doping and temperature. It can conduct under 5% as well along the third as it does at best, so the coefficient there is of little use.", "The highest power factor is sought among the dopings of 10¹⁷ to 10²¹ per cm³ that give the coefficient the carriers' own sign, and leave the Fermi level within 0.5 eV of the gap. At 900 K it is still rising at one of those limits."]}, "run_times": {"this_property": ["r²SCAN+SOC single point with band energies, 2 runs (26 atoms, 24 k-points): 40 s (bands at 38 k-points) and 1.7 min (bands at 95 k-points) on 16 vCPUs (AMD EPYC).", "r²SCAN+SOC single point with band energies, 4 runs (26 atoms, 24 k-points, bands at 135 k-points): 3.0 to 3.9 min each on 16 vCPUs (Intel Xeon), summing to 14 min.", "BoltzTraP2, band interpolation and Boltzmann transport, 3 runs (26 atoms, 52 bands): from 46 s (319 irreducible k-points) to 60 s (627 irreducible k-points) on 4 vCPUs (AMD EPYC), summing to 2.7 min.", "BoltzTraP2, band interpolation and search for valleys (26 atoms, 52 bands, 93 irreducible k-points): 2 s on 4 vCPUs (AMD EPYC).", "Together these used 4.5 vCPU-hours."]}}